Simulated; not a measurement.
{"formula": "SrPt2Ga", "space_group": "R-3m", "property": "electric field gradients and quadrupole couplings", "method": {"name": "r²SCAN", "program": "dft", "known_error": "These runs use's own PAW data, which differ from the ground state's."}, "notes": ["The gradients are for atoms at rest. Vzz is the tensor's principal value of largest size. A coupling is the size of eQVzz/h, for the isotope's tabulated quadrupole moment Q (Stone, IAEA, INDC(NDS)-0833, 2021). A site's number counts its element's sites in the structure's order.", "Spin–orbit coupling is left out, which can move the gradients at and beside Pt. In our tests it moved some heavy elements' by next to nothing, and Bi's in Bi₂Se₃ by over half.", "We haven't compared a gradient at Pt with measurement, so the known error doesn't cover it."], "caution": "Some of these results are doubtful; see the notes after them.", "values": {"sites": {"Sr1": {"Vzz_1e21_V_per_m2": 5.75, "asymmetry": 0.0, "isotope": "87Sr", "quadrupole_coupling_size_MHz": 42.4, "highest_NQR_line_MHz": 7.07}, "Sr2": {"Vzz_1e21_V_per_m2": 0.28, "asymmetry": 0.0, "isotope": "87Sr", "quadrupole_coupling_size_MHz": 2.1, "highest_NQR_line_MHz": 0.35}, "Pt": {"Vzz_1e21_V_per_m2": -17.6, "asymmetry": 0.25, "Vzz_axis": "at right angles to c"}, "Ga1": {"Vzz_1e21_V_per_m2": -4.15, "asymmetry": 0.0, "isotope": "69Ga", "quadrupole_coupling_size_MHz": 17.2, "highest_NQR_line_MHz": 8.58}, "Ga2": {"Vzz_1e21_V_per_m2": -7.38, "asymmetry": 0.0, "isotope": "69Ga", "quadrupole_coupling_size_MHz": 30.5, "highest_NQR_line_MHz": 15.3}}}, "structure": {"cell": {"a": 5.692, "c": 24.607}, "sites": [["Sr", "3a", 0, 0, 0], ["Sr", "6c", 0, 0, 0.1398], ["Pt", "18h", 0.1671, 0.8329, 0.2535], ["Ga", "3b", 0, 0, 0.5], ["Ga", "6c", 0, 0, 0.3324]], "relaxed_in": "r²SCAN", "starting_structure": "a guess, made by putting other elements into another crystal's structure, and relaxing or resizing it with learned potentials"}, "ground_state": {"method": "r²SCAN", "program": "dft", "energy_above_hull_meV_per_atom": 2, "magnetic_order": "none"}, "notes_on_the_results": {"notes": ["By Löwdin's projections in the DFT code, Pt's d orbitals hold 9.03 electrons, and dxy + dx²−y² − (dxz + dyz)/2 − dz² is +0.12, with z along the axis of Vzz. These counts move charge from anions to cations, so they compare only between sites with like neighbours, and to about 0.03 electron. A positive imbalance makes Vzz more positive, but uneven p orbitals, which aren't counted, often outweigh it.", "The gradient at Pt is what is left of large parts that cancel.", "At Sr1, Sr2, Ga1 and Ga2, a coarser mesh of k-points may change the gradient by up to a quarter, or by 0.04 × 10²¹ V/m² where it is small."]}, "run_times": {"this_property": ["r²SCAN single point with electric field gradients (12 atoms, 864 k-points): 84 s on 4 vCPUs (Intel Xeon).", "r²SCAN single point with electric field gradients on a coarser k-mesh as a check (12 atoms, 392 k-points): 19 s on 4 vCPUs (Intel Xeon).", "r²SCAN single point (12 atoms, 392 k-points): 26 s on 4 vCPUs (AMD EPYC).", "Together these used 8.6 vCPU-minutes."]}}